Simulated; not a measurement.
{"formula": "CuFe5O8", "space_group": "F-43m", "property": "band gap", "method": {"name": "HSE06, without phonons or spin–orbit coupling", "program": "dft", "known_error": "In our tests on 44 magnetic insulators of 3d metals, HSE06 missed the measured gap, mostly an edge of absorption, by 0.7 eV on average, and was usually too wide."}, "notes": ["Those differ slightly, which adds to the error of any difference between the runs, and can by itself fail a check.", "HSE06 can hold up moments and open a false gap in a compound that is really a metal, as many with one d electron or a mixed valence are.", "The remaining notes are on the crystal's structure and ground state.", "r²SCAN binds monovalent Cu in oxides too weakly against divalent Cu and the metal, by about 0.1 eV for each Cu atom in our test against measurement. So it makes Cu₂O unstable against CuO and Cu, though the real one is stable.", "r²SCAN+U can choose the wrong magnetic order, or give one to a crystal that really has none."], "caution": "The crystal's structure or ground state is in some doubt; see the notes after the results.", "values": {"band_gap_eV": 0.79, "gap_type": "direct", "valence_top_at": "Γ", "conduction_bottom_at": "Γ", "least_direct_gap_eV": 0.79, "sizes_of_the_largest_moments_within_atomic_spheres_μB": {"Fe": 3.98, "O": 0.39, "Cu": 0.24}}, "structure": {"cell": {"a": 8.433}, "sites": [["Cu", "4a", 0, 0, 0], ["Fe", "4c", 0.25, 0.25, 0.25], ["Fe", "16e", 0.6276, 0.6276, 0.6276], ["O", "16e", 0.3813, 0.3813, 0.3813], ["O", "16e", 0.8644, 0.8644, 0.8644]], "relaxed_in": "r²SCAN+U (U = 2.5 eV on Fe)", "starting_structure": "a calculated one from the Alexandria database"}, "ground_state": {"method": "r²SCAN+U", "program": "dft", "energy_above_hull_meV_per_atom": 56, "band_gap_eV": 0.18, "magnetic_order": "ferrimagnetic"}, "notes_on_the_results": {"notes": ["Both edges belong to the minority spin.", "The remaining notes are on the crystal's structure and ground state.", "Learned potentials relaxed some other structures of this formula and put them higher, and DFT didn't calculate them, so one may still be lower."]}, "run_times": {"this_property": ["HSE06 single point (14 atoms, 4×4×4 k-mesh, spin-polarised): 46 s on 16 vCPUs (AMD EPYC).", "PBEsol+U single point (14 atoms, 16 k-points, spin-polarised): 7 s on 4 vCPUs (AMD EPYC).", "HSE06 single point (14 atoms, 4×4×4 k-mesh, spin-polarised): 47 s on 16 vCPUs (AMD EPYC).", "HSE06 single point with band energies (14 atoms, 4×4×4 k-mesh, bands at 2 k-points, spin-polarised): 79 s on 16 vCPUs (AMD EPYC).", "Together these used 46 vCPU-minutes."]}}